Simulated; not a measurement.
{"formula": "Sr2CrSnO6", "space_group": "C2/m", "property": "Mössbauer parameters", "of": {"nucleus": "119Sn"}, "method": {"name": "r²SCAN", "program": "dft", "known_error": "In our tests its isomer shifts missed 27 measured ones by 0.12 mm/s on average, and its splittings were typically a quarter off, and too large for tin(II)."}, "notes": ["The parameters are for atoms at rest. Velocities are for the γ ray of 23.87 keV. They are calculated without the U, on the structure and in the magnetic order that r²SCAN+U gave. The splitting has the sign of eQVzz, for the excited level's tabulated quadrupole moment Q of −132 mb (Stone, IAEA, INDC(NDS)-0833, 2021).", "The hyperfine field rests on the calculated magnetic order, leaves out its orbital and dipolar parts, and isn't given as a value. At Sb in Pd₂MnSb it was 15% too large (Phys. Rev. C 13, OSTI 7362589).", "The isomer shift is against CaSnO₃ or SnO₂, from the density at the nucleus by a straight line that is fitted to the measured shifts of 27 sites. How well it ranks similar crystals hasn't been tested.", "Spin–orbit coupling is left out, which can move the gradients at and beside Sn. In our tests it moved some heavy elements' by next to nothing, and Bi's in Bi₂Se₃ by over half.", "The gradients are those of the magnetic state, whose order, uneven filling of the orbitals or slight distortion can give a site a gradient or an asymmetry that the structure's symmetry forbids.", "The remaining notes are on the crystal's structure and ground state.", "r²SCAN+U can choose the wrong magnetic order, or give one to a crystal that really has none.", "With a U, an order of the d orbitals can distort a crystal far more than it really does."], "caution": "The crystal's structure or ground state is in some doubt; see the notes after the results.", "structure": {"cell": {"a": 9.666, "b": 5.528, "c": 5.58, "beta": 124.83}, "sites": [["Sr", "4i", 0.2509, 0, 0.7535], ["Cr", "2a", 0, 0, 0], ["Sn", "2d", 0, 0.5, 0.5], ["O", "4i", 0.2466, 0, 0.298], ["O", "8j", 0.0268, 0.241, 0.7879]], "relaxed_in": "r²SCAN+U (U = 1 eV on Cr)", "starting_structure": "a calculated one from the Alexandria database"}, "values": {"sites": {"Sn": {"isomer_shift_mm_per_s": 0.03, "quadrupole_splitting_mm_per_s": 0.41, "Vzz_1e21_V_per_m2": -4.96, "asymmetry": 0.19, "Vzz_axis": "towards a neighbouring O", "contact_hyperfine_field_T": null}}}, "ground_state": {"method": "r²SCAN+U", "program": "dft", "energy_above_hull_meV_per_atom": 51, "magnetic_order": "ferromagnetic"}, "notes_on_the_results": {"notes": ["At Sn the calculation gives a contact hyperfine field of +6.8 T, counted as positive along the crystal's net spin moment.", "By Löwdin's projections, Sn's valence shell holds 0.73 s and 1.52 p electrons, of which the p orbital along the axis of Vzz holds 0.51 electrons, and the two across it 0.50 each on average. These counts move charge from anions to cations, so they compare only between sites with like neighbours, and to about 0.03 electron. In our tests an imbalance of under 0.2 electron followed the gradient poorly. In a few test crystals an s electron was worth about +3.6 mm/s of shift, and a p electron −0.4.", "The remaining notes are on the crystal's structure and ground state.", "The crystal's relaxation began in space group Fm-3m with 10 atoms in the primitive cell, and didn't keep that symmetry.", "The electrons with a U may settle in several states, and this is the lowest that a search found in this cell.", "In our tests on oxides of tetravalent or pentavalent Cr, so narrow a gap in r²SCAN with a U was typically a quarter of HSE06's. So it may be several times too narrow, though the only one that we could set against measurement was too wide."]}, "run_times": {"this_property": ["r²SCAN single point (20 atoms, 32 k-points, spin-polarised): 36 s on 4 vCPUs (AMD EPYC).", "r²SCAN single point, 2 runs (20 atoms, 192 k-points, spin-polarised): 33 to 48 s each on 16 vCPUs (AMD EPYC).", "r²SCAN single point with electric field gradients (20 atoms, 192 k-points, spin-polarised): 45 s on 16 vCPUs (AMD EPYC).", "Together these used 36 vCPU-minutes."]}}